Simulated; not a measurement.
{"formula": "C12H11Br2HgN9O", "space_group": "P-1", "property": "relaxed structure and formation energy", "method": {"name": "r²SCAN+rVV10", "program": "dft", "known_error": "On molecular and organic crystals with hydrogen in our tests, none with a Hubbard U, it put 14 formation energies 0.1 eV per atom below their measured enthalpies, and made volumes 5% too small, on average. Its competing phases and elements may have used any of our builds. Put on one zero, their energies agreed within 0.13 meV per atom in nine of ten, but about one magnetic run in fifty ended in another state."}, "notes": ["The values with spin–orbit coupling rest on a further run, with no atom moved. All the others leave it out.", "The hull is built from a list of measured and predicted phases of these elements, in the same method. Most of those were relaxed by a learned potential and then loosely by DFT, which in a few left the potential's cell as it was.", "The formation energy leaves out zero-point energy, which matters with so much hydrogen.", "The cohesive energy is relative to free atoms, and not to free molecules.", "An organic compound can lie far above the hull and still keep, since its bonds change only over high barriers.", "The groups are judged by their atoms' distances, and leave out bonds to metals.", "A label such as C1 counts that element's sites, in the structure's order.", "Our list of phases has no other structure of this formula, so none was compared.", "In a crystal of molecules, the gap in r²SCAN+rVV10 was typically 35 to 45% narrower than by G₀W₀ in our tests."], "values": {"formation_energy_eV_per_atom": -0.052, "energy_above_hull_meV_per_atom": 267, "cohesive_energy_eV_per_atom": 4.72, "band_gap_eV": 3.29, "gap_is_direct": false, "least_direct_gap_eV": 3.3, "density_g_per_cm3": 2.58, "volume_Å3_per_atom": 11.77, "magnetic_order": "none", "formation_energy_with_spin_orbit_eV_per_atom": -0.052, "band_gap_with_spin_orbit_eV": 3.25, "least_direct_gap_with_spin_orbit_eV": 3.26, "covalent_groups_of_non_metals_per_formula_unit": {"C12H9N9": 1, "H2O": 1}, "dimensions_of_bonding": 0, "is_polar": false, "nearest_neighbours_Å": {"O–H": 0.97, "C–H": 1.08, "C–N": 1.32, "N–N": 1.36, "H–Br": 2.48, "Hg–Br": 2.49}, "neighbours": {"Hg": "2 Br at 2.49 and 2.50 Å and 3 N (1 at 2.60, 1 at 2.64 and 1 at 2.72 Å)", "C1, C7 and C11": "3 N at 1.32 to 1.39 Å", "C2, C3, C6, C8, C9 and C12": "1 H at 1.08 Å, 1 C at 1.37 to 1.42 Å and 1 N at 1.32 to 1.37 Å (C–C–N 106 to 112°)", "C4, C5 and C10": "1 H at 1.08 Å and 2 C at 1.37 to 1.42 Å (C–C–C 105°)", "O": "2 H at 0.97 and 0.98 Å (102° apart)", "N1, N5 and N8": "1 N at 1.36 Å and 2 C at 1.37 to 1.39 Å", "N2 and N9": "1 C at 1.32 Å, 1 N at 1.36 Å (C–N–N 105°) and 1 Hg at 2.64 to 2.72 Å", "N3 and N6": "2 C at 1.32 to 1.33 Å (113° apart)", "N4": "2 C at 1.33 Å (113° apart) and 1 Hg at 2.60 Å", "N7": "1 C at 1.32 Å and 1 N at 1.36 Å (C–N–N 105°)", "H1, H2, H3, H5, H6, H7, H8, H10 and H11": "1 C at 1.08 Å", "H4": "1 O at 0.97 Å, facing 1 Br at 2.48 Å (O–H···Br 176°)", "H9": "1 O at 0.98 Å, facing 1 N at 1.91 Å (O–H···N 160°)", "Br1": "1 H at 2.48 Å (bonded to another atom) and 1 Hg at 2.50 Å", "Br2": "1 Hg at 2.49 Å"}, "lowest_mixture_of_other_formulas": [{"formula": "NH4Br", "space_group": "P-43m", "share_of_atoms": 0.333, "formation_energy_eV_per_atom": -0.6, "structure_is_from": "the Materials Project"}, {"formula": "C", "share_of_atoms": 0.319}, {"formula": "N2", "space_group": "P4_2/mnm", "share_of_atoms": 0.167, "formation_energy_eV_per_atom": -0.047, "structure_is_from": "the Materials Project"}, {"formula": "NH4CH2O2N", "space_group": "Ibam", "share_of_atoms": 0.153, "formation_energy_eV_per_atom": -0.731, "structure_is_from": "the Materials Project"}, {"formula": "Hg", "share_of_atoms": 0.028}], "energy_above_that_mixture_meV_per_atom": 267}, "structure": {"cell": {"a": 7.749, "b": 10.323, "c": 11.181, "alpha": 74.91, "beta": 89.69, "gamma": 79.29}, "sites": [["Hg", "2i", 0.2107, 0.472, 0.1538], ["C", "2i", 0.1064, 0.3235, 0.4567], ["C", "2i", 0.1463, 0.0952, 0.8207], ["C", "2i", 0.2068, 0.5789, 0.5324], ["C", "2i", 0.2009, 0.8164, 0.6989], ["C", "2i", 0.2185, 0.0033, 0.9278], ["C", "2i", 0.2348, 0.4506, 0.7261], ["C", "2i", 0.2645, 0.1747, 0.6148], ["C", "2i", 0.3031, 0.8437, 0.5989], ["C", "2i", 0.3139, 0.7217, 0.7941], ["C", "2i", 0.3275, 0.4882, 0.6171], ["C", "2i", 0.3873, 0.2407, 0.4351], ["C", "2i", 0.3946, 0.9568, 0.9014], ["O", "2i", 0.2417, 0.0483, 0.3218], ["N", "2i", 0.0516, 0.5912, 0.5914], ["N", "2i", 0.0684, 0.5126, 0.7105], ["N", "2i", 0.1068, 0.2491, 0.5726], ["N", "2i", 0.2407, 0.3257, 0.3825], ["N", "2i", 0.2775, 0.1008, 0.7376], ["N", "2i", 0.4095, 0.1648, 0.5514], ["N", "2i", 0.4308, 0.0161, 0.7873], ["N", "2i", 0.4676, 0.7672, 0.6366], ["N", "2i", 0.4747, 0.6916, 0.7566], ["H", "2i", 0.0172, 0.1573, 0.7951], ["H", "2i", 0.0644, 0.8605, 0.7032], ["H", "2i", 0.156, 0.973, 1.0141], ["H", "2i", 0.2043, 0.1212, 0.2474], ["H", "2i", 0.2139, 0.6353, 0.4371], ["H", "2i", 0.2758, 0.9095, 0.5059], ["H", "2i", 0.2832, 0.382, 0.8149], ["H", "2i", 0.2834, 0.6757, 0.8882], ["H", "2i", 0.3584, 0.0072, 0.3012], ["H", "2i", 0.465, 0.4535, 0.6058], ["H", "2i", 0.4953, 0.8815, 0.9609], ["Br", "2i", 0.1285, 0.3028, 0.0505], ["Br", "2i", 0.3054, 0.6843, 0.1725]], "relaxed_in": "r²SCAN+rVV10", "before_relaxation": {"source": "a measured one from the Crystallography Open Database", "space_group": "P-1", "cell": {"a": 7.871, "b": 10.701, "c": 11.355, "alpha": 74, "beta": 89, "gamma": 78.07}, "sites": [["Hg", "2i", 0.2112, 0.4657, 0.1566], ["C", "2i", 0.1091, 0.3203, 0.4594], ["C", "2i", 0.1471, 0.0934, 0.819], ["C", "2i", 0.2019, 0.5791, 0.531], ["C", "2i", 0.2057, 0.8143, 0.695], ["C", "2i", 0.2176, 0.0026, 0.9231], ["C", "2i", 0.2297, 0.4539, 0.7225], ["C", "2i", 0.2662, 0.1728, 0.6153], ["C", "2i", 0.3032, 0.8425, 0.5976], ["C", "2i", 0.3167, 0.7224, 0.7882], ["C", "2i", 0.3197, 0.4895, 0.6151], ["C", "2i", 0.3879, 0.2387, 0.4381], ["C", "2i", 0.3921, 0.957, 0.8988], ["O", "2i", 0.2345, 0.04, 0.3177], ["N", "2i", 0.0483, 0.5941, 0.5895], ["N", "2i", 0.0648, 0.5175, 0.7089], ["N", "2i", 0.1103, 0.2486, 0.5746], ["N", "2i", 0.2412, 0.322, 0.3846], ["N", "2i", 0.2765, 0.1009, 0.7374], ["N", "2i", 0.4112, 0.1629, 0.5533], ["N", "2i", 0.4284, 0.015, 0.7878], ["N", "2i", 0.4691, 0.7667, 0.6335], ["N", "2i", 0.4765, 0.6911, 0.7529], ["H", "2i", 0.033, 0.1413, 0.8055], ["H", "2i", 0.0881, 0.8487, 0.6998], ["H", "2i", 0.1624, 0.9756, 0.996], ["H", "2i", 0.1909, 0.1078, 0.2594], ["H", "2i", 0.2216, 0.6215, 0.4502], ["H", "2i", 0.2671, 0.9012, 0.521], ["H", "2i", 0.2797, 0.3928, 0.7947], ["H", "2i", 0.2815, 0.6872, 0.8668], ["H", "2i", 0.3373, 0.0099, 0.2998], ["H", "2i", 0.4364, 0.4582, 0.6036], ["H", "2i", 0.4715, 0.8932, 0.9554], ["Br", "2i", 0.1356, 0.3094, 0.0528], ["Br", "2i", 0.2985, 0.6701, 0.1685]]}}, "measured": ["Measured at an unlisted temperature: a = 7.871 Å, b = 10.701 Å, c = 11.355 Å, α = 74.00°, β = 89.00° and γ = 78.07° (Zhou et al., Crystal Growth & Design, 2010; COD 4502610). The relaxed volume is 5.7% smaller. In the measured cell, the relaxed fractional coordinates put every atom but H within 0.19 Å of its measured place, and every H within 0.24 Å. A measured place of H is often rough, above all where it was found with X-rays, which hardly see H and put it too near the atom that it is bonded to."], "notes_on_the_results": {"notes": ["DFT reaches this structure both by itself and after a learned potential has taken the relaxation's first steps. No distortion of lower symmetry was looked for, except any that an order of spins or orbitals brings, so the crystal may be unstable against one.", "Its volume ends 6% smaller than in the measured structure from which it began. The calculation leaves out thermal and zero-point expansion.", "The strongest bonds, judged by their lengths, form separate HgC₁₂N₉H₉Br₂ and H₂O groups, and the shortest contact between those is N–H at 1.91 Å. Between atoms other than H it is O–N at 2.85 Å.", "The formation energy is relative to solid Hg, graphite, O₂ molecules, N₂ molecules, H₂ molecules and solid Br₂.", "No moments survive from a start with parallel spins.", "The band gap is indirect, from a point near k = (−0.06, 0.54, 0.28) to the zone-boundary point k = (0, 0.5, 0). At their nearest, the two edges' k-points lie 0.16 Å⁻¹ apart. The least direct gap lies at a point near k = (0.01, 0.46, −0.13). Here k is in the reciprocal axes of the conventional cell."]}, "run_times": {"relaxation_and_ground_state": ["The learned potential PET-MAD, first guess at the structure, which DFT may not use (72 atoms): 71 s on 4 vCPUs (AMD EPYC).", "r²SCAN+rVV10 single point, 3 runs (72 atoms): from 13 s to 22 s (both of those: 12 k-points, spin-polarised) on 16 vCPUs (Intel Xeon), summing to 49 s.", "r²SCAN+rVV10 relaxation, 4 runs (72 atoms): from 18 s (60 k-points, 2 steps) to 55 s (8 k-points, 12 steps) on 16 vCPUs, summing to 2.3 min.", "r²SCAN+rVV10 single point with band energies, 3 runs (72 atoms, 12 k-points): from 19 s (bands at 15 k-points) to 50 s (bands at 30 k-points) on 16 vCPUs, summing to 99 s.", "r²SCAN+rVV10+SOC single point with band energies (72 atoms, 8 k-points, bands at 15 k-points): 47 s on 16 vCPUs (Intel Xeon).", "Together these used 93 vCPU-minutes."]}}